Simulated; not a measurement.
{"formula": "ZnV0.5Cr1.5O4", "space_group": "Fd-3m", "property": "random alloy", "of": {"alloy": "Zn(V1-xCrx)2O4", "x": 0.75}, "method": {"name": "r²SCAN+U (U = 1 eV on Cr and 1 eV on V) on a special quasirandom cell of 56 atoms, at 0 K and without the entropy of mixing; the gap is HSE06's without spin–orbit coupling, from that cell's highest filled level to its lowest empty one", "program": "The DFT code, and icet 4.0 for the arrangement", "known_error": "In our tests on 44 magnetic insulators of 3d metals, HSE06 missed the measured gap, mostly an edge of absorption, by 0.7 eV on average, and was usually too wide."}, "notes": ["The gap is that of one small arrangement, whose outermost levels may lie on a few atoms, so it can differ in a larger cell.", "r²SCAN+U can choose the wrong magnetic order for an end member, or give one to a crystal that really has none.", "The cell holds only 4 V atoms, so it is a rough stand-in for a random alloy.", "The distances are means over each shared site's 6 nearest atoms.", "The formation energy is relative to hcp Zn, Cr's fitted energy, V's fitted energy and O₂'s fitted energy.", "Our list of phases has no other structure of this formula, so none was compared."], "structure": {"origin_choice": 2, "cell": {"a": 8.352}, "sites": [["Zn", "8a", 0.125, 0.125, 0.125], [{"V": 0.25, "Cr": 0.75}, "16d", 0.5, 0.5, 0.5], ["O", "32e", 0.2609, 0.2609, 0.2609]], "relaxed_in": "r²SCAN+U", "starting_structure": "one between the relaxed ZnV2O4 and ZnCr2O4, both begun in the structure of ZnV2O4, which is a measured one from the Crystallography Open Database"}, "values": {"band_gap_eV": 3.15, "mixing_energy_meV_per_atom": 3.9, "interaction_parameter_eV_per_shared_site": 0.073, "formation_energy_eV_per_atom": -2.277, "net_spin_moment_μB_per_atom": 0.0, "mean_sizes_of_spin_moments_in_atomic_spheres_μB": {"Cr": 2.43, "V": 1.51}, "density_g_per_cm3": 5.31, "volume_Å3_per_atom": 10.4, "volume_above_vegards_law_percent": 0.1, "mean_nearest_neighbour_distances_Å": {"V–O": 2.02, "Cr–O": 2.0}}, "ground_state": {"method": "r²SCAN+U", "program": "dft", "energy_above_hull_meV_per_atom": 4}, "notes_on_the_results": {"notes": ["The cell's spins were started in the antiferromagnetic order that was found for ZnCr2O4, with its ions' orbitals filled as in the end members. No other start was tried, so a lower state may exist, and a real alloy's spins may be disordered. The mixing energy is taken from each end member's own lowest state, which for ZnV2O4 is antiferromagnetic.", "The search for the arrangement kept half of the Cr atoms on the sites of each direction of spin, as a random alloy has them on average.", "The structure is the supercell's average, in ZnV2O4's symmetry, and the atoms lie up to 0.05 Å from its sites. A learned potential took the relaxation's first steps, and DFT finished it."]}, "run_times": {"this_property": ["r²SCAN+U single point (14 atoms, 4×4×4 k-mesh, spin-polarised): 6 s on 4 vCPUs (AMD EPYC 9R45).", "r²SCAN+U search for the lowest filling of the orbitals, 3 runs (spin-polarised, light settings): from 15 s (28 atoms, 8 k-points) to 2.3 min (14 atoms, 16 k-points) on 4 vCPUs (Intel Xeon), summing to 4.6 min.", "r²SCAN+U single point, 26 runs: from 5 s (14 atoms, 4×4×4 k-mesh, light settings) to 64 s (14 atoms, 4×4×4 k-mesh, spin-polarised) on 4 vCPUs, summing to 10 min.", "r²SCAN+U single point, 20 runs (spin-polarised): from 9 s (28 atoms, 36 k-points, light settings) to 7.6 min (56 atoms, 96 k-points) on 16 vCPUs, summing to 12 min.", "r²SCAN+U relaxation, 3 runs (14 atoms, 5×5×5 k-mesh, spin-polarised): from 17 s (3 steps) to 49 s (10 steps) on 4 vCPUs (Intel Xeon), summing to 1.8 min.", "r²SCAN+U relaxation, 2 runs (spin-polarised, 2 steps): 4 s (14 atoms, 288 k-points) and 4 s (28 atoms, 150 k-points) on one H100 GPU.", "r²SCAN+U relaxation, 9 runs (spin-polarised): from 19 s (28 atoms, 36 k-points, 6 steps) to 6.8 min (56 atoms, 3×3×3 k-mesh, 6 steps) on 16 vCPUs, summing to 12 min.", "r²SCAN+U single point with band energies, 3 runs (28 atoms, 150 k-points, spin-polarised): from 41 s (bands at 10 k-points) to 87 s (bands at 54 k-points) on 4 vCPUs (AMD EPYC 9R45), summing to 2.9 min.", "r²SCAN+U single point with band energies, 5 runs (spin-polarised): from 22 s (28 atoms, 150 k-points, bands at 19 k-points) to 18 min (56 atoms, 96 k-points, bands at 98 k-points) on 16 vCPUs, summing to 32 min.", "The learned potential PET-OMat, first guess at the structure, which DFT may not use (28 atoms): 10 s on 4 vCPUs (AMD EPYC).", "The learned potential PET-OMat, relaxations of the shaken end members, with the choice of their supercell (56 atoms): 37 s on 4 vCPUs (AMD EPYC).", "icet and the learned potential PET-OMat, search for a special quasirandom structure, and its relaxation to start DFT from, 2 runs (56 atoms): 32 to 34 s each on 4 vCPUs (AMD EPYC).", "HSE06 single point with band energies (56 atoms, 18 k-points, bands at 3 k-points, spin-polarised): 13 min on 32 vCPUs (Intel Xeon).", "Together these used 23 vCPU-hours and 8 s of an H100.", "Its runs, timed or not, include those on its pure end members."]}}